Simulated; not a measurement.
{"material": "ScPd₂Ga on GaN(000-1)", "family": "contacts to nitride semiconductors", "design": {"semiconductor": "GaN", "face": "(000-1)", "contact": "ScPd2Ga"}, "name": "ScPd₂Ga on GaN(000-1)", "semiconductor": "GaN", "semiconductor_face": "(000-1)", "contact": "ScPd2Ga", "contact_structure": "relaxed from COD 1523491", "contact_space_group": "Fm-3m", "spin": "none, so any magnetic order is left out", "terminating_element": null, "segregated_element": null, "method": "Periodic cells of alternating semiconductor and contact, each with two interfaces and its own orientation of the contact, which takes the strain. The learned potential PET-MAD chose each cell's endings and arrangement. Our DFT code then relaxed all but the semiconductor's middle in r²SCAN (PAW, 480 eV). A barrier joins r²SCAN's Fermi level to the bulk's HSE06 band edges through the electrostatic potential in that middle, with spin–orbit coupling in the valence edge. It is the named face's, and the interface energy is the mean of that face's and the opposite one's. The interface energy is against the bulk semiconductor and the strained contact, whose strain energy is the learned potential's, at the chemical potentials given, which are in the middle of any range that is left free, and against the pure element for any added atoms. That with no reservoir has each cell at the potentials that favour it least, of those that the two crystals allow. A relaxation has settled once its forces are under 0.12 eV/Å and the next step promises under 0.03 eV, or once they are under 0.35 eV/Å and two steps have gained under 0.03 eV.", "check_against_measurements": {"summary": "This method failed its comparison with measurements on such contacts. Against published electron barriers of 13 contacts on GaN and AlN, it was 1.16 eV off (root mean square), though studies of n-type and p-type layers differ by more than that among themselves. Within one study, the difference between two contacts was 1.00 eV off, which is worse than the 0.42 eV of predicting none. AlGaN₂, BN, most compounds and interface energies are unchecked. That comparison came before the search was made to favour stoichiometric faces, and a rerun of most of its cases was still worse than predicting none. The calculated gaps of GaN and AlN are 3.15 and 5.61 eV, against a measured 3.43 (Liu et al., MRS Proceedings) and 6.02 (Physical Review B 82, 075208, 2010). So these values are this method's, and aren't known to be a real contact's.", "properties": {}}, "notes": ["on this polar face the barrier is rough, as the potential's slope in the semiconductor's middle is followed in a straight line to the face", "every interface is clean and at 0 K; the search lets the outer 3 to 4 Å of each crystal mix, which for a reactive metal can take up most or all of the contact, as that may be only 11 Å thick", "the search is short and can miss the lowest arrangement, and the barriers have no image lowering or band bending", "the k-mesh is shifted to leave out the zone's centre, so states at a band's very edge aren't sampled; a negative barrier means that the Fermi level lies in the band, and its size is rough", "VASP supplied the band edges' small steps from the k-mesh to the true extrema, and the spin–orbit shift", "in choosing the cells, any more or less N than a stoichiometric face has was priced at whichever end of the semiconductor's range of chemical potentials favours it least", "the search could add or remove outer atoms, so the element that meets the contact needn't be the one that usually ends this face"], "caution": "Some of these results are doubtful; see the notes after them.", "electron_barrier_eV": 0.5, "hole_barrier_eV": 2.65, "hse06_band_gap_eV": 3.15, "interface_energy_J_per_m2": 0.57, "interface_energy_with_no_reservoir_J_per_m2": 2.12, "values_are": "means over the cells", "cells_without_a_result": 0, "barrier_standard_error_eV": 0.27, "barrier_standard_error_is": "from the 0.27 eV by which such a contact's cells usually scatter", "chemical_potentials_against_the_elements_eV": {"Ga": -0.65, "N": -0.65, "Sc": -1.47, "Pd": -0.73}, "cells": [{"contact_face": "(111)", "contact_strains_percent": [-5.9, -5.9], "area_angstrom2": 61.6, "formula": "Ga73N63Pd24Sc17", "electron_barrier_eV": 0.5, "hole_barrier_eV": 2.65, "interface_energy_J_per_m2": 0.57, "rough_electron_barrier_at_the_opposite_face_eV": 0.47, "k_mesh": [4, 4, 1], "largest_force_eV_per_angstrom": 0.092, "relaxation_settled": true, "thickest_mixed_layer_angstrom": 2.0, "contact_atoms": 53, "contact_atoms_over_3.6_angstrom_from_the_semiconductors": 33, "structure_from_the_learned_potential": {"lattice_angstrom": [[6.377, 5.523, 0.0], [-7.971, 2.761, 0.0], [-1.719, 1.371, 37.71]], "species": ["Pd", "Pd", "Pd", "Ga", "Ga", "Ga", "Ga", "Pd", "Pd", "Pd", "Pd", "Pd", "Sc", "Ga", "Sc", "Sc", "N", "Sc", "Ga", "Ga", "N", "N", "N", "Ga", "N", "Ga", "N", "N", "Ga", "Ga", "Ga", "N", "Ga", "Ga", "Ga", "N", "N", "Ga", "N", "N", "N", "Ga", "N", "Ga", "Ga", "Ga", "Ga", "Ga", "Ga", "Ga", "N", "N", "N", "N", "N", "N", "N", "Ga", "Ga", "Ga", "Ga", "Ga", "Ga", "Ga", "N", "N", "N", "N", "N", "N", "N", "Ga", "Ga", "Ga", "Ga", "Ga", "Ga", "Ga", "N", "N", "N", "N", "N", "N", "N", "Ga", "Ga", "Ga", "Ga", "Ga", "Ga", "Ga", "N", "N", "N", "N", "N", "N", "N", "Ga", "Ga", "Ga", "Ga", "Ga", "Ga", "Ga", "N", "N", "N", "N", "N", "N", "N", "Ga", "Ga", "Ga", "Ga", "Ga", "Ga", "Ga", "N", "N", "N", "N", "N", "N", "N", "Ga", "Ga", "Ga", "Ga", "Ga", "Ga", "N", "N", "N", "N", "N", "N", "N", "Sc", "Sc", "Sc", "Sc", "Sc", "Pd", "Pd", "Pd", "Pd", "Ga", "Ga", "Ga", "Ga", "Pd", "Pd", "Pd", "Pd", "Sc", "Sc", "Sc", "Sc", "Pd", "Pd", "Pd", "Pd", "Ga", "Ga", "Ga", "Ga", "Pd", "Pd", "Pd", "Pd", "Sc", "Sc", "Sc", "Sc"], "cartesian_positions_angstrom": [[-2.869, 1.566, -15.154], [0.414, 4.261, -15.857], [-6.644, 2.996, -16.375], [5.449, 5.331, -15.474], [2.127, 2.341, -15.109], [1.008, 6.646, -15.157], [-1.937, 3.906, -14.426], [-3.457, 5.994, -14.614], [-0.299, 1.99, -14.243], [-4.272, 3.862, -13.211], [-0.819, 5.939, -13.436], [2.221, 6.627, -12.779], [1.059, 4.132, -13.072], [4.565, 5.518, -13.09], [-6.672, 2.949, -13.244], [-1.68, 2.616, -11.273], [0.194, 3.714, -11.146], [-3.165, 5.54, -11.103], [0.013, 5.729, -10.947], [3.114, 5.575, -10.651], [-6.423, 3.628, -10.134], [-3.102, 3.697, -10.13], [3.187, 3.709, -10.091], [1.684, 2.686, -10.617], [1.532, 6.484, -9.997], [-4.715, 2.775, -10.825], [-1.62, 0.94, -10.013], [-1.583, 6.415, -10.058], [-8.099, 2.718, -10.748], [-3.178, 3.692, -8.188], [3.229, 3.696, -8.118], [1.607, 2.745, -7.519], [1.586, 6.453, -8.077], [-1.605, 0.922, -8.096], [-1.604, 6.432, -8.126], [-4.764, 2.782, -7.487], [-7.983, 2.747, -7.476], [-6.385, 3.631, -8.127], [-3.184, 5.511, -7.479], [3.179, 5.519, -7.458], [-1.613, 2.762, -7.461], [-0.006, 3.68, -7.757], [-0.01, 5.522, -7.451], [-4.772, 2.774, -5.524], [-3.185, 5.526, -5.52], [-1.619, 2.759, -5.467], [-0.001, 5.551, -5.462], [-0.003, 0.002, -5.509], [1.617, 2.745, -5.481], [3.187, 5.526, -5.506], [-6.381, 3.67, -4.885], [3.184, 3.685, -4.88], [-3.194, 3.7, -4.879], [-1.609, 6.453, -4.877], [-1.599, 0.916, -4.876], [0.004, 3.683, -4.908], [1.598, 6.454, -4.883], [-6.377, 3.682, -2.917], [3.188, 3.682, -2.917], [-3.188, 3.682, -2.917], [-1.594, 6.443, -2.917], [-1.594, 0.92, -2.917], [0.0, 3.682, -2.917], [1.594, 6.443, -2.917], [-4.783, 2.761, -2.277], [-3.188, 5.522, -2.277], [-1.594, 2.761, -2.277], [0.0, 5.522, -2.277], [0.0, 0.0, -2.277], [1.594, 2.761, -2.277], [3.188, 5.522, -2.277], [-4.783, 2.761, -0.32], [-3.188, 5.522, -0.32], [-1.594, 2.761, -0.32], [0.0, 5.522, -0.32], [0.0, 0.0, -0.32], [1.594, 2.761, -0.32], [3.188, 5.522, -0.32], [-6.377, 3.682, 0.32], [3.188, 3.682, 0.32], [-3.188, 3.682, 0.32], [-1.594, 6.443, 0.32], [-1.594, 0.92, 0.32], [0.0, 3.682, 0.32], [1.594, 6.443, 0.32], [-6.377, 3.682, 2.277], [3.188, 3.682, 2.277], [-3.188, 3.682, 2.277], [-1.594, 6.443, 2.277], [-1.594, 0.92, 2.277], [0.0, 3.682, 2.277], [1.594, 6.443, 2.277], [-4.783, 2.761, 2.917], [-3.188, 5.522, 2.917], [-1.594, 2.761, 2.917], [0.0, 5.522, 2.917], [0.0, 0.0, 2.917], [1.594, 2.761, 2.917], [3.188, 5.522, 2.917], [-4.783, 2.764, 4.871], [-3.186, 5.515, 4.86], [-1.597, 2.766, 4.86], [0.003, 5.526, 4.86], [0.008, 0.006, 4.86], [1.596, 2.764, 4.859], [3.181, 5.53, 4.859], [-6.382, 3.695, 5.512], [3.194, 3.687, 5.511], [-3.179, 3.681, 5.518], [-1.597, 6.444, 5.514], [-1.593, 0.92, 5.512], [-0.001, 3.684, 5.516], [1.588, 6.438, 5.515], [-1.573, 0.927, 7.436], [3.184, 3.706, 7.433], [-1.606, 6.426, 7.438], [-0.001, 3.692, 7.446], [-6.312, 3.655, 7.457], [1.582, 6.516, 7.463], [-3.244, 3.644, 7.465], [-4.783, 2.762, 8.096], [3.194, 5.553, 8.098], [-1.581, 8.268, 8.095], [-3.213, 5.52, 8.104], [-0.012, 5.524, 8.135], [1.597, 2.778, 8.108], [-1.583, 2.76, 8.126], [-7.847, 2.71, 9.981], [3.174, 5.664, 9.985], [-3.283, 5.443, 9.995], [-0.022, 5.59, 10.028], [-1.638, 2.73, 10.017], [1.667, 2.743, 9.989], [3.192, 3.799, 10.795], [-1.689, 6.391, 10.814], [-1.503, 0.877, 10.799], [0.02, 3.685, 10.865], [-6.486, 3.794, 10.86], [-3.022, 3.735, 10.903], [1.563, 6.286, 10.909], [-4.786, 2.77, 11.54], [4.798, 4.598, 12.154], [-1.715, 4.628, 12.297], [0.032, 1.758, 12.189], [1.651, 4.634, 12.171], [-3.835, 5.242, 13.807], [4.035, 6.706, 13.842], [-1.013, 7.995, 13.907], [-0.105, 3.621, 14.195], [1.711, 1.934, 14.594], [-2.367, 3.49, 15.097], [0.498, 6.056, 14.597], [4.953, 4.591, 15.12], [-4.687, 2.717, 14.601], [2.477, 4.466, 14.755], [-1.41, 5.624, 16.282], [-0.595, 1.509, 16.055], [-4.196, 5.112, 16.561], [0.498, 3.826, 16.876], [-0.297, 8.063, 16.762], [3.079, 6.54, 16.508], [0.997, 6.133, 18.251], [5.013, 4.76, 17.706], [-2.16, 3.33, 17.749], [1.76, 1.942, 18.367], [-1.322, 5.728, 18.919], [2.642, 4.317, 18.793], [-4.537, 2.878, 18.867], [-0.605, 1.476, 18.711], [-3.69, 5.242, 19.232], [0.222, 3.841, 19.826], [-0.527, 7.932, 19.95], [3.496, 6.586, 19.52], [2.315, 2.148, 21.163], [-2.349, 3.497, 20.703], [4.824, 4.57, 20.872], [1.27, 6.07, 21.086]]}, "structure_relaxed_in_r2scan": {"lattice_angstrom": [[6.377, 5.523, 0.0], [-7.971, 2.761, 0.0], [-1.454, 1.287, 37.722]], "species": ["Pd", "Pd", "Pd", "Ga", "Ga", "Ga", "Ga", "Pd", "Pd", "Pd", "Pd", "Pd", "Sc", "Ga", "Sc", "Sc", "N", "Sc", "Ga", "Ga", "N", "N", "N", "Ga", "N", "Ga", "N", "N", "Ga", "Ga", "Ga", "N", "Ga", "Ga", "Ga", "N", "N", "Ga", "N", "N", "N", "Ga", "N", "Ga", "Ga", "Ga", "Ga", "Ga", "Ga", "Ga", "N", "N", "N", "N", "N", "N", "N", "Ga", "Ga", "Ga", "Ga", "Ga", "Ga", "Ga", "N", "N", "N", "N", "N", "N", "N", "Ga", "Ga", "Ga", "Ga", "Ga", "Ga", "Ga", "N", "N", "N", "N", "N", "N", "N", "Ga", "Ga", "Ga", "Ga", "Ga", "Ga", "Ga", "N", "N", "N", "N", "N", "N", "N", "Ga", "Ga", "Ga", "Ga", "Ga", "Ga", "Ga", "N", "N", "N", "N", "N", "N", "N", "Ga", "Ga", "Ga", "Ga", "Ga", "Ga", "Ga", "N", "N", "N", "N", "N", "N", "N", "Ga", "Ga", "Ga", "Ga", "Ga", "Ga", "N", "N", "N", "N", "N", "N", "N", "Sc", "Sc", "Sc", "Sc", "Sc", "Pd", "Pd", "Pd", "Pd", "Ga", "Ga", "Ga", "Ga", "Pd", "Pd", "Pd", "Pd", "Sc", "Sc", "Sc", "Sc", "Pd", "Pd", "Pd", "Pd", "Ga", "Ga", "Ga", "Ga", "Pd", "Pd", "Pd", "Pd", "Sc", "Sc", "Sc", "Sc"], "cartesian_positions_angstrom": [[-3.101, 1.599, -14.998], [0.118, 4.313, -15.854], [-6.938, 3.05, -16.398], [5.117, 5.414, -15.482], [1.878, 2.426, -15.261], [0.818, 6.681, -15.266], [-2.362, 3.906, -14.14], [-3.729, 6.07, -14.575], [-0.552, 2.083, -14.264], [-4.727, 4.161, -12.998], [-0.989, 5.862, -13.463], [1.779, 6.646, -12.833], [0.941, 4.029, -13.065], [4.455, 5.536, -13.039], [-6.872, 2.904, -13.437], [-1.591, 2.642, -11.208], [0.26, 3.672, -11.106], [-3.116, 5.56, -11.045], [0.077, 5.713, -10.973], [3.178, 5.55, -10.72], [-6.365, 3.62, -10.037], [-3.074, 3.675, -10.124], [3.237, 3.704, -10.073], [1.892, 2.55, -10.92], [1.619, 6.466, -10.003], [-4.722, 2.779, -10.808], [-1.572, 0.924, -10.011], [-1.503, 6.425, -10.054], [-8.005, 2.742, -10.731], [-3.152, 3.69, -8.198], [3.232, 3.69, -8.15], [1.635, 2.749, -7.482], [1.629, 6.455, -8.097], [-1.569, 0.912, -8.108], [-1.573, 6.434, -8.14], [-4.738, 2.776, -7.468], [-7.95, 2.745, -7.452], [-6.359, 3.648, -8.118], [-3.163, 5.513, -7.48], [3.212, 5.517, -7.453], [-1.574, 2.763, -7.465], [0.034, 3.677, -7.835], [0.026, 5.524, -7.457], [-4.758, 2.767, -5.524], [-3.171, 5.517, -5.534], [-1.598, 2.754, -5.489], [0.013, 5.54, -5.481], [0.012, -0.004, -5.514], [1.63, 2.748, -5.493], [3.203, 5.514, -5.514], [-6.361, 3.675, -4.873], [3.209, 3.676, -4.871], [-3.175, 3.685, -4.866], [-1.586, 6.442, -4.868], [-1.583, 0.917, -4.869], [0.018, 3.678, -4.886], [1.611, 6.448, -4.872], [-6.377, 3.682, -2.917], [3.188, 3.682, -2.917], [-3.188, 3.682, -2.917], [-1.594, 6.443, -2.917], [-1.594, 0.92, -2.917], [0.0, 3.682, -2.917], [1.594, 6.443, -2.917], [-4.783, 2.761, -2.277], [-3.188, 5.522, -2.277], [-1.594, 2.761, -2.277], [0.0, 5.522, -2.277], [0.0, 0.0, -2.277], [1.594, 2.761, -2.277], [3.188, 5.522, -2.277], [-4.783, 2.761, -0.32], [-3.188, 5.522, -0.32], [-1.594, 2.761, -0.32], [0.0, 5.522, -0.32], [0.0, 0.0, -0.32], [1.594, 2.761, -0.32], [3.188, 5.522, -0.32], [-6.377, 3.682, 0.32], [3.188, 3.682, 0.32], [-3.188, 3.682, 0.32], [-1.594, 6.443, 0.32], [-1.594, 0.92, 0.32], [0.0, 3.682, 0.32], [1.594, 6.443, 0.32], [-6.377, 3.682, 2.277], [3.188, 3.682, 2.277], [-3.188, 3.682, 2.277], [-1.594, 6.443, 2.277], [-1.594, 0.92, 2.277], [0.0, 3.682, 2.277], [1.594, 6.443, 2.277], [-4.783, 2.761, 2.917], [-3.188, 5.522, 2.917], [-1.594, 2.761, 2.917], [0.0, 5.522, 2.917], [0.0, 0.0, 2.917], [1.594, 2.761, 2.917], [3.188, 5.522, 2.917], [-4.78, 2.763, 4.881], [-3.185, 5.518, 4.866], [-1.592, 2.768, 4.867], [0.005, 5.524, 4.866], [0.008, 0.006, 4.867], [1.594, 2.762, 4.867], [3.184, 5.529, 4.867], [-6.382, 3.693, 5.501], [3.192, 3.687, 5.506], [-3.174, 3.686, 5.503], [-1.593, 6.444, 5.509], [-1.59, 0.924, 5.507], [0.002, 3.686, 5.521], [1.591, 6.434, 5.504], [-1.574, 0.928, 7.445], [3.188, 3.703, 7.443], [-1.597, 6.43, 7.448], [0.005, 3.69, 7.465], [-6.311, 3.662, 7.468], [1.586, 6.511, 7.473], [-3.236, 3.645, 7.471], [-4.778, 2.766, 8.075], [3.196, 5.55, 8.083], [-1.575, 8.274, 8.081], [-3.204, 5.519, 8.089], [-0.006, 5.525, 8.128], [1.604, 2.777, 8.104], [-1.581, 2.762, 8.115], [-7.854, 2.716, 9.985], [3.18, 5.651, 9.989], [-3.268, 5.45, 9.998], [-0.017, 5.579, 10.051], [-1.628, 2.739, 10.032], [1.663, 2.75, 10.014], [3.198, 3.797, 10.773], [-1.681, 6.398, 10.789], [-1.502, 0.876, 10.773], [0.023, 3.681, 10.86], [-6.49, 3.792, 10.846], [-3.025, 3.741, 10.88], [1.577, 6.286, 10.887], [-4.785, 2.77, 11.541], [4.802, 4.576, 12.181], [-1.75, 4.603, 12.34], [0.038, 1.745, 12.215], [1.667, 4.669, 12.226], [-3.788, 5.267, 13.859], [4.035, 6.644, 13.801], [-1.037, 8.008, 13.95], [-0.073, 3.634, 14.185], [1.74, 1.911, 14.654], [-2.375, 3.424, 15.083], [0.514, 6.07, 14.622], [4.923, 4.621, 15.192], [-4.658, 2.682, 14.402], [2.481, 4.468, 14.786], [-1.443, 5.599, 16.162], [-0.648, 1.534, 16.011], [-4.22, 5.12, 16.628], [0.502, 3.818, 16.87], [-0.362, 8.066, 16.789], [3.014, 6.551, 16.514], [0.959, 6.134, 18.204], [4.988, 4.736, 17.767], [-2.2, 3.355, 17.761], [1.731, 1.937, 18.412], [-1.377, 5.662, 18.849], [2.61, 4.315, 18.809], [-4.555, 2.87, 18.812], [-0.65, 1.503, 18.664], [-3.742, 5.237, 19.336], [0.204, 3.857, 19.795], [-0.646, 7.904, 19.819], [3.467, 6.57, 19.501], [2.329, 1.998, 21.235], [-2.377, 3.462, 20.71], [4.772, 4.539, 20.975], [1.212, 6.135, 21.055]]}}], "notes_on_the_results": {"notes": ["in its cell the two crystals have mixed, so the interface isn't abrupt: the barrier there is that of the mixed layer found, and not of the contact's own crystal and face, and the interface energy includes the heat of that reaction, as far as this thin cell and short search let it go", "the search could add or remove atoms at the chemical potentials given, as if from a reservoir, and the interface energy includes what that gained; had the two crystals been their only source, with pure elements left over, the same cells would give 2.12 J/m², or less if those elements reacted in turn"]}, "run_times": ["structure search with the learned potential PET-MAD (177 atoms): 964 s on 16 vCPUs (AMD EPYC).", "r²SCAN relaxation in our DFT code (177 atoms): 495 s on 16 vCPUs (Intel Xeon).", "r²SCAN single point in our DFT code (177 atoms): 2,667 s on 16 vCPUs (Intel Xeon)."]}